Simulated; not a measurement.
{"formula": "ScCo", "space_group": "Cmcm", "property": "altermagnetism and spin splitting", "method": {"name": "r²SCAN", "program": "dft", "known_error": "Its classing of a given order agreed with a second analysis for all 137 antiferromagnets in our tests, so it is as sure as the calculated order and structure."}, "notes": ["The remaining notes are on the crystal's structure and ground state.", "r²SCAN puts the magnetic metals Cr, Fe and Co too low in energy beside many of their compounds, so one that has been made can seem unstable, most of all where that element is among its competing phases.", "r²SCAN can give a metal moments that are too large, or that the real one lacks, and can choose the wrong order."], "caution": "The crystal's structure or ground state is in some doubt; see the notes after the results.", "values": {"is_altermagnet": false, "largest_spin_moment_within_a_sphere_μB": 1.33}, "structure": {"cell": {"a": 3.826, "b": 9.544, "c": 3.741}, "sites": [["Sc", "4c", 0, 0.1475, 0.25], ["Co", "4c", 0, 0.4406, 0.25]], "relaxed_in": "r²SCAN", "starting_structure": "a calculated one from the Alexandria database"}, "ground_state": {"method": "r²SCAN", "program": "dft", "energy_above_hull_meV_per_atom": 156, "magnetic_order": "antiferromagnetic"}, "notes_on_the_results": {"notes": ["In the calculated order, spins are parallel out to 3.74 Å, and opposed in all of the Co–Co pairs at 3.83 Å and in all at 4.41 Å. The real crystal's pattern can be another.", "It isn't an altermagnet, since a translation takes one spin's atoms to the other's, which makes the two spins' bands the same at every k-point. None of the orders that were searched is one.", "The remaining notes are on the crystal's structure and ground state.", "The crystal lies 156 meV per atom above another structure of this formula, a measured one (COD 1523971) in space group Pm-3m.", "In its magnetic order, a distortion strains the crystal by up to 0.3%, which is averaged out in the structure that is given."]}}